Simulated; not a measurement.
{"formula": "SrHgNpBr6", "space_group": "P312", "property": "magnetic ordering temperature, exchange couplings and magnons", "method": {"name": "r²SCAN+rVV10 fit to collinear orders' energies, with a classical Monte Carlo", "program": "The DFT code and UppASD 6.0.2", "known_error": "Our tests had too few crystals with such spins to give its error."}, "notes": ["These values belong to the calculated collinear order, which may well not be the real one, and another order would have others.", "The couplings are from the energies of collinear orders, with the relaxed crystal held. 10 runs were made, in cells of up to 36 atoms. The k-meshes have 16 to 48 points.", "The Curie–Weiss temperature is much rougher than an ordering temperature, and can have the wrong sign where couplings compete.", "With the same couplings, quantum spins S would have mean-field and Curie–Weiss temperatures (S + 1)/S times as large as these classical ones.", "The remaining notes are on the crystal's structure and ground state.", "A partly filled 5f shell has several states in r²SCAN, and a calculation can end in one that is up to 0.1 eV per atom above the lowest, with another gap and another ranking of the magnetic orders.", "The ground state's moments on neptunium are the spins alone, without the orbital moments that spin–orbit coupling brings. The real moments on neptunium, and their order, may be quite different, or they may vanish.", "r²SCAN puts the filled 5f levels of neptunium too high and the empty ones too low, so the real gap may be much wider than r²SCAN's, as it was by 1.5 to 2 eV in our tests of three dioxides.", "r²SCAN+rVV10 can choose the wrong magnetic order, or give one to a crystal that really has none."], "caution": "Some of these results are doubtful; see the notes after them.", "structure": {"cell": {"a": 7.676, "c": 6.952}, "sites": [["Sr", "1a", 0, 0, 0], ["Hg", "1d", "1/3", "2/3", 0.5], ["Np", "1e", "2/3", "1/3", 0], ["Br", "6l", 0.3597, 0.055, 0.7658]], "relaxed_in": "r²SCAN+rVV10", "starting_structure": "a calculated one from the Alexandria database"}, "values": {"curie_temperature_K": null}, "ground_state": {"method": "r²SCAN+rVV10", "program": "dft", "energy_above_hull_meV_per_atom": 167, "magnetic_order": "ferromagnetic", "kind_of_order_is_decided_in_this_method": false}, "notes_on_the_results": {"notes": ["The fit is too poor for any of the figures below to be given as a value. Such a misfit comes from couplings of more than two spins, from orbitals that are filled differently in different orders, or from longer couplings than could be fitted.", "They are fitted to E = −Σ J e·e over pairs of unit vectors, so a positive J favours parallel spins. There are 2 couplings, out to 7.7 Å, which take in those of longer bonds. Of the couplings, 1 is too small to tell from none, and taken as none. The fit misses the energies by 0.16 meV per spin, where those energies span 0.59 meV per spin. The spins are Np 3.0 μB, by the orders' net moments. Spin–orbit coupling is left out, and the functional describes the f moments of Np badly, so what follows may be far from the truth.", "The chief couplings in meV, each with the first atom's number of such neighbours: Np–Np +0.11 (6 at 7.68 Å).", "All of one atom's couplings add up to: Np +0.64 meV.", "In the model this order is stable against every small turn, so no spiral, canting or other order lies lower.", "In a classical Monte Carlo (UppASD) it orders at 1.2 K, against 2.5 K in mean field. In one direction its order has next to no stiffness, since its layers or chains are hardly coupled or since couplings cancel, and a lone layer or chain of such spins never quite orders. So the Monte Carlo's figure is only an estimate: the temperature at which the order spreads across the finite sample that was simulated, or across one of its layers. Whether and where the real crystal orders would depend on its anisotropy and on quantum fluctuations, which are left out. The Curie–Weiss temperature is +2.5 K for these classical spins.", "Magnons, by UppASD's linear spin-wave theory without anisotropy: their band is 0.63 meV wide, and some spins twist almost freely, at least in one direction, so no stiffness is given for the long waves.", "The remaining notes are on the crystal's structure and ground state.", "The crystal's relaxation moved far from the starting structure.", "The crystal's strongest bonds, judged by their lengths, formed layers before its relaxation, and now form a three-dimensional network.", "The magnetic order is undecided, since the lowest states are too close to rank with confidence.", "The gap depends on the order: in r²SCAN+rVV10 and on the same k-points, another state, with opposed spins and no net moment, has a gap that is 0.07 eV wider."]}, "run_times": {"this_property": ["r²SCAN+rVV10 single point, 10 runs (spin-polarised): from 41 s (18 atoms, 48 k-points) to 6.2 min (36 atoms, 18 k-points) on 16 vCPUs (Intel Xeon), summing to 26 min.", "UppASD, classical Heisenberg Monte Carlo temperature scan with the model's ground state and spin waves (1 spin and 3 couplings per cell, supercells of some thousands of spins): 23 s on 16 vCPUs (AMD EPYC).", "Together these used 7.0 vCPU-hours."]}}